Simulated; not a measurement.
{"formula": "GeOSe", "space_group": "C2", "property": "spin–orbit splittings at the band edges", "method": {"name": "r²SCAN with spin–orbit coupling", "program": "dft", "known_error": "In our tests on 11 semiconductors with no atom heavier than tellurium, r²SCAN's split-off energies were typically 5% under the measured ones (in Carrier and Wei, arXiv:cond-mat/0403409), while its gaps are usually too narrow, and its spin splittings have had only one test against measurement (Sakano et al., arXiv:1205.3005)."}, "notes": ["The bands, and so the gap, were made self-consistent with spin–orbit coupling, with no atom moved.", "Coordinates of k are in the reciprocal axes of the conventional cell.", "The remaining notes are on the crystal's structure and ground state.", "The gap in r²SCAN+rVV10 is typically 20 to 30% too narrow, by our tests."], "values": {"r²SCAN_gap_without_the_coupling_eV": 1.92, "r²SCAN_gap_with_the_coupling_eV": 1.91, "valence_top_at": "zone-boundary point k = (1, 0, 0)", "conduction_bottom_at": "near k = (0.58, 0, −0.6)", "valence_spin_splitting_meV": 0, "valence_spin_splitting_coefficient_α_eV_Å": 0.11, "conduction_spin_splitting_meV": 27}, "structure": {"cell": {"a": 10.067, "b": 4.913, "c": 6.09, "beta": 118.37}, "sites": [["Ge", "4c", 0.1476, 0, 0.499], ["O", "4c", 0.1943, 0.3475, 0.4983], ["Se", "4c", 0.0964, 0.9234, 0.8353]], "relaxed_in": "r²SCAN+rVV10", "starting_structure": "a calculated one from the Alexandria database"}, "ground_state": {"method": "r²SCAN+rVV10", "program": "dft", "energy_above_hull_meV_per_atom": 141, "magnetic_order": "none"}, "notes_on_the_results": {"notes": ["Without the coupling, neither edge is a threefold level that lies clear of the other bands, so no split-off energy is given.", "Spins at the valence edge: the band's two branches lie within 1 meV of each other. Near the zone-boundary point k = (1, 0, 0) they part by 2αk, with a linear coefficient α of 0.11 eV Å roughly along [1 0 2] and next to nothing across it. The spins keep mostly to one axis, roughly along [0 0 1]. Their component along it makes up 99% of their squared length, with each direction of k weighted by its splitting squared. Rashba's pattern makes up 33% of the spins' squared length, with the same weights.", "Spins at the conduction edge: the band's two branches lie 27 meV apart, with their spins roughly along [1 0 3]. The edge is a valley away from the k-points at which time reversal makes them meet, so it has no linear coefficient. Of such points the band comes nearest to the edge at Γ, 233 meV higher, near which its branches part by 2αk, with α of 0.07 eV Å roughly along [1 0 3], under 0.05 along [3 0 −1], and next to nothing at right angles to both.", "The remaining notes are on the crystal's structure and ground state.", "The crystal's relaxation began in space group P1 with 6 atoms in the primitive cell, and ended within 0.03 Å of the higher symmetry of space group C2.", "Another structure of this formula, one from Alexandria in space group P2_1/c, lies 37 meV per atom below the crystal."]}, "run_times": {"this_property": ["r²SCAN single point, 2 runs (6 atoms): 10 s (80 k-points) and 30 s (294 k-points) on 4 vCPUs (AMD EPYC).", "r²SCAN single point with band energies, 3 runs (6 atoms, 80 k-points): from 13 s (bands at 15 k-points) to 18 s (bands at 246 k-points) on 4 vCPUs (AMD EPYC), summing to 47 s.", "r²SCAN+SOC single point with band energies (6 atoms, 80 k-points, with a search for the band edges over many further k-points): 18 s on 16 vCPUs (AMD EPYC).", "Together these used 11 vCPU-minutes."]}}